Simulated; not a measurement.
{"material": "amorphous SiO₂/largely crystalline HfO₂ with an oxide layer of 50% Mg and 50% Ti", "family": "dipole layers between amorphous silica and largely crystalline hafnia", "design": {"dopant": "Mg", "codopant": "Ti", "share": 50}, "added_cations_1e14_per_cm2": {"Mg": 3.63, "Ti": 3.63}, "method": "Learned potentials made this structure. NEP89 quenched the two films, and PET-MAD relaxed them, and then, with every mass set to 25 u, melted the middle of the stack at 5000 K, held it at 3200 K for 4.5 ps, cooled it to 1400 K in 9 ps and then to 100 K, and relaxed it. r²SCAN at 500 eV (PAW, Γ point, dipole correction) then relaxed it for up to 12 steps, towards 0.12 eV/Å. Atoms tagged 0 stayed where the potentials put them, and those tagged 2 moved as one body. The undoped stacks' and crystalline oxides' values were calculated beforehand in the DFT code, with the same PAW files. A threshold shift is the vacuum step of a blank, which is the same stack with a layer of HfO₂, less this stack's.", "check_against_measurements": "This method missed its check: for six elements, differences between mean shifts were 0.32 V off, where 0.25 was allowed and predicting no change gives 0.44. That supports a large change's direction, and not its size. The other quantities are unchecked. Measured with Ti alone, in other stacks: about +0.25 V for 1 nm of its oxide (Maeng et al., Applied Physics Letters 96, 082905, 2010).", "limits": "There is no silicon channel, gate metal or fixed charge, and the layer was put at the interface by hand. The potentials have no explicit long-range electrostatics. PET-MAD's energies favour large dipoles more than r²SCAN's do, so it probably exaggerates differences between layers. The slab's free faces can set its gap. The melt's height is fixed by an assumed volume for each oxide, which the added thickness mostly repeats.", "note": "This is one small glass. Its step scatters from glass to glass by 0.6 to 1.2 V, depending on the layer, so only the mean of many is a prediction. A state's shares are as the DFT code divides it among the atoms, and another division would give other shares.", "zero_of_the_shifts": "The blank only adds HfO₂ to HfO₂, which should shift nothing, yet its vacuum step lies 0.26 ± 0.05 V from that of the stack with no layer, for an unknown cause. So the zero of these shifts is unsure by about that much, and those from the blank were mostly more negative than the measured ones. This layer's mean shift is negative from the blank and positive from the stack with no layer, so the calculation doesn't show which way it moves a threshold.", "threshold_shift_of_all_cells_V": {"mean": -0.203, "standard_error": 0.084, "cells": 128, "mean_from_the_stack_with_no_layer": 0.062}, "r2SCAN": {"vacuum_step_hafnia_less_silica_eV": 0.409, "slab_gap_eV": 2.433, "highest_filled_state_shares": {"O": 0.95, "Si": 0.0, "Hf": 0.05, "Ti": 0.0, "Mg": 0.0}, "lowest_empty_state_shares": {"O": 0.21, "Si": 0.02, "Hf": 0.0, "Ti": 0.76, "Mg": 0.01}, "threshold_shift_V": -1.953, "largest_force_left_eV_per_angstrom": 0.058, "dopants": {"Mg": {"effective_coordination_number": 3.97, "oxygen_bond_angstrom": 1.987, "share_of_its_oxygens_on_Si": 0.62, "share_of_its_oxygens_on_Hf": 0.44}, "Ti": {"effective_coordination_number": 3.81, "oxygen_bond_angstrom": 1.833, "share_of_its_oxygens_on_Si": 0.65, "share_of_its_oxygens_on_Hf": 0.41}}, "Si_O_Si_bridges": 39, "oxygens_on_one_Si": 18, "O_O_bonds": 0}, "structure_from_the_learned_potentials": {"cell_angstrom": [10.5, 10.5, 29.0], "elements": "O Si Si Si O O O Si O O O O O O O Si O O Si Si O O Si O O Si O O Si O Si O Si O Si O O O Si O O O O O Si Si O O O Si O O O O Si O O Si O O O O O Si O Si O Si Si Si O O O O O Hf O Hf O O Hf Hf Hf Hf Hf O O O Hf O O O O Hf O Hf O O O O O O O O O O O O O Hf O Hf Hf O Hf Hf O O O O Hf Hf O O O Hf O O Hf O Hf Hf Hf O O O Hf O O O O Hf O O O O Ti O O Ti Ti O O O O O Ti Mg O Mg Mg Mg O O", "tags": "11101010011010101100010010001110100001111110111101101010100001010011101011112111111121212122222122121222122212212221111121112221112222112212212111111111111111111111", "positions_angstrom": [[0.487, 7.039, 15.774], [5.985, 10.075, 10.211], [10.5, 9.325, 12.186], [6.634, 8.382, 7.718], [5.868, 1.979, 13.287], [3.826, 2.789, 9.033], [4.688, 0.273, 9.49], [9.465, 2.589, 8.485], [0.504, 2.255, 8.022], [6.092, 7.798, 13.248], [0.204, 8.269, 10.964], [0.215, 10.23, 7.979], [5.135, 5.438, 13.683], [9.564, 5.928, 6.298], [7.056, 0.72, 10.599], [0.152, 10.073, 6.344], [9.974, 3.807, 15.08], [6.699, 5.908, 11.484], [8.408, 1.641, 6.049], [4.251, 2.934, 7.493], [5.741, 6.997, 7.72], [3.955, 9.137, 13.978], [5.97, 5.375, 7.641], [7.142, 5.053, 6.577], [4.452, 5.912, 10.077], [5.689, 0.572, 6.311], [8.088, 7.968, 7.174], [10.138, 7.206, 8.609], [0.152, 2.418, 14.415], [5.273, 9.402, 11.496], [5.745, 5.033, 10.517], [8.391, 1.663, 7.684], [3.608, 1.404, 9.871], [6.766, 9.087, 9.16], [2.854, 0.858, 6.356], [1.548, 0.157, 5.684], [4.211, 0.313, 5.641], [1.904, 1.125, 10.08], [0.408, 7.011, 10.017], [7.548, 5.704, 14.079], [5.315, 3.708, 11.33], [10.041, 8.402, 13.458], [0.633, 2.814, 12.876], [4.683, 4.481, 7.194], [10.238, 8.283, 15.074], [4.706, 8.494, 12.717], [7.632, 2.719, 15.447], [9.326, 2.091, 10.042], [3.076, 2.492, 6.431], [8.718, 3.649, 16.178], [2.045, 6.92, 9.825], [6.43, 4.784, 9.076], [10.46, 5.611, 10.746], [9.149, 4.119, 8.089], [6.42, 6.206, 13.059], [2.651, 0.53, 7.967], [7.051, 0.06, 17.254], [9.586, 7.378, 7.075], [9.504, 0.503, 5.65], [8.792, 3.213, 5.65], [6.974, 1.133, 5.46], [3.799, 1.67, 11.49], [6.045, 9.573, 6.805], [4.728, 2.698, 12.46], [5.433, 1.809, 7.347], [8.686, 4.574, 6.595], [8.39, 1.962, 12.52], [8.533, 1.128, 11.16], [3.15, 6.388, 10.87], [1.196, 0.878, 8.601], [0.918, 5.585, 13.492], [10.424, 8.464, 6.178], [8.499, 2.591, 19.86], [1.4, 3.006, 19.798], [9.448, 2.905, 17.465], [10.082, 3.935, 19.326], [10.159, 1.343, 21.725], [3.177, 3.862, 19.31], [5.046, 7.854, 19.776], [8.462, 5.102, 19.394], [3.267, 9.522, 15.849], [8.332, 1.256, 18.26], [9.954, 9.056, 19.422], [6.564, 9.235, 19.464], [6.659, 5.122, 23.113], [4.92, 9.314, 16.91], [4.91, 9.074, 23.478], [4.905, 3.082, 19.955], [4.91, 7.706, 22.007], [5.236, 3.898, 15.84], [3.154, 3.871, 21.527], [6.658, 6.589, 21.719], [10.162, 3.871, 21.53], [10.158, 5.12, 23.116], [3.156, 1.342, 21.722], [6.836, 8.875, 15.961], [4.906, 3.824, 23.478], [1.411, 9.07, 23.479], [6.631, 2.452, 18.033], [10.158, 6.59, 21.723], [10.066, 0.157, 17.861], [1.41, 3.824, 23.49], [1.408, 1.013, 23.54], [8.408, 1.017, 23.539], [5.209, 0.187, 19.315], [8.405, 6.268, 23.537], [6.666, 3.869, 21.53], [4.91, 1.015, 23.532], [3.121, 5.78, 18.682], [4.909, 2.456, 22.006], [6.666, 9.119, 21.524], [3.492, 2.962, 15.66], [1.408, 7.705, 22.005], [1.407, 6.267, 23.537], [8.409, 7.707, 22.005], [1.354, 6.937, 17.988], [7.013, 10.336, 14.534], [1.231, 7.949, 19.756], [1.468, 2.048, 15.333], [8.305, 10.405, 19.688], [10.158, 10.367, 23.11], [5.13, 1.083, 17.619], [2.181, 0.194, 17.176], [3.605, 2.674, 17.71], [3.16, 6.591, 21.723], [6.661, 10.37, 23.109], [10.161, 9.12, 21.523], [9.967, 7.723, 17.983], [6.705, 3.97, 19.402], [8.373, 7.904, 19.949], [1.408, 2.458, 22.014], [8.41, 2.46, 22.012], [3.158, 10.367, 23.109], [8.414, 3.825, 23.489], [9.704, 1.188, 14.815], [0.554, 5.083, 17.982], [3.157, 5.119, 23.114], [6.662, 1.341, 21.72], [0.894, 9.465, 15.42], [4.91, 6.267, 23.54], [8.412, 9.074, 23.48], [4.748, 7.051, 17.973], [3.158, 9.119, 21.522], [5.794, 5.376, 18.4], [6.875, 7.97, 17.872], [8.754, 8.496, 15.695], [0.654, 0.496, 16.394], [5.725, 6.901, 15.998], [3.63, 7.394, 12.07], [7.474, 1.469, 14.074], [0.768, 4.673, 12.1], [1.259, 10.204, 12.558], [3.544, 3.147, 13.475], [9.336, 10.277, 11.501], [4.176, 0.965, 15.751], [2.56, 5.046, 11.633], [6.328, 5.254, 15.507], [8.305, 6.644, 18.218], [2.574, 4.704, 15.483], [0.763, 5.234, 15.471], [3.207, 5.205, 13.678], [1.916, 1.384, 12.196], [2.933, 7.782, 16.992], [8.025, 5.043, 16.596]]}, "structure_after_r2SCAN": {"cell_angstrom": [10.5, 10.5, 29.0], "elements": "O Si Si Si O O O Si O O O O O O O Si O O Si Si O O Si O O Si O O Si O Si O Si O Si O O O Si O O O O O Si Si O O O Si O O O O Si O O Si O O O O O Si O Si O Si Si Si O O O O O Hf O Hf O O Hf Hf Hf Hf Hf O O O Hf O O O O Hf O Hf O O O O O O O O O O O O O Hf O Hf Hf O Hf Hf O O O O Hf Hf O O O Hf O O Hf O Hf Hf Hf O O O Hf O O O O Hf O O O O Ti O O Ti Ti O O O O O Ti Mg O Mg Mg Mg O O", "tags": "11101010011010101100010010001110100001111110111101101010100001010011101011112111111121212122222122121222122212212221111121112221112222112212212111111111111111111111", "positions_angstrom": [[0.434, 7.246, 15.725], [6.0, 10.132, 10.176], [10.504, 9.421, 12.159], [6.634, 8.382, 7.718], [5.82, 2.137, 13.299], [3.826, 2.789, 9.033], [4.689, 0.315, 9.464], [9.465, 2.589, 8.485], [0.504, 2.255, 8.022], [6.102, 7.907, 13.16], [0.203, 8.36, 10.936], [0.215, 10.23, 7.979], [5.079, 5.597, 13.606], [9.564, 5.928, 6.298], [7.077, 0.78, 10.518], [0.152, 10.073, 6.344], [9.88, 4.004, 15.001], [6.717, 5.962, 11.451], [8.408, 1.641, 6.049], [4.251, 2.934, 7.493], [5.741, 6.997, 7.72], [3.969, 9.268, 13.938], [5.97, 5.375, 7.641], [7.142, 5.053, 6.577], [4.463, 6.0, 10.058], [5.689, 0.572, 6.311], [8.088, 7.968, 7.174], [10.138, 7.206, 8.609], [0.065, 2.609, 14.372], [5.282, 9.531, 11.479], [5.739, 5.097, 10.505], [8.391, 1.663, 7.684], [3.603, 1.423, 9.891], [6.766, 9.087, 9.16], [2.854, 0.858, 6.356], [1.548, 0.157, 5.684], [4.211, 0.313, 5.641], [1.902, 1.146, 10.076], [0.42, 7.089, 10.013], [7.495, 5.809, 14.063], [5.266, 3.787, 11.304], [10.004, 8.528, 13.423], [0.588, 2.946, 12.838], [4.683, 4.481, 7.194], [10.157, 8.477, 15.046], [4.709, 8.611, 12.679], [7.573, 2.848, 15.462], [9.338, 2.146, 10.039], [3.076, 2.492, 6.431], [8.634, 3.859, 16.117], [2.052, 7.02, 9.788], [6.43, 4.784, 9.076], [10.463, 5.693, 10.724], [9.149, 4.119, 8.089], [6.402, 6.311, 13.012], [2.651, 0.53, 7.967], [6.977, 0.294, 17.191], [9.586, 7.378, 7.075], [9.504, 0.503, 5.65], [8.792, 3.213, 5.65], [6.974, 1.133, 5.46], [3.784, 1.732, 11.497], [6.045, 9.573, 6.805], [4.675, 2.812, 12.455], [5.433, 1.809, 7.347], [8.686, 4.574, 6.595], [8.332, 2.087, 12.462], [8.521, 1.207, 11.143], [3.158, 6.499, 10.839], [1.196, 0.878, 8.601], [0.869, 5.735, 13.454], [10.424, 8.464, 6.178], [8.404, 2.918, 19.77], [1.303, 3.332, 19.716], [9.396, 3.177, 17.408], [9.976, 4.249, 19.259], [10.064, 1.711, 21.643], [3.084, 4.155, 19.245], [4.967, 8.148, 19.691], [8.359, 5.417, 19.3], [3.214, 9.743, 15.772], [8.236, 1.55, 18.189], [9.893, 9.389, 19.355], [6.502, 9.516, 19.383], [6.564, 5.49, 23.032], [4.841, 9.559, 16.86], [4.815, 9.442, 23.396], [4.814, 3.4, 19.875], [4.815, 8.074, 21.926], [5.166, 4.082, 15.753], [3.06, 4.24, 21.446], [6.564, 6.958, 21.637], [10.067, 4.239, 21.449], [10.063, 5.488, 23.034], [3.062, 1.71, 21.64], [6.748, 9.092, 15.919], [4.811, 4.193, 23.396], [1.316, 9.439, 23.398], [6.527, 2.711, 17.979], [10.063, 6.958, 21.641], [10.006, 0.472, 17.834], [1.316, 4.192, 23.408], [1.313, 1.381, 23.458], [8.314, 1.385, 23.457], [5.136, 0.462, 19.249], [8.31, 6.637, 23.455], [6.571, 4.237, 21.448], [4.815, 1.383, 23.45], [3.017, 6.07, 18.614], [4.814, 2.824, 21.925], [6.571, 9.487, 21.442], [3.404, 3.17, 15.634], [1.313, 8.073, 21.923], [1.313, 6.635, 23.455], [8.314, 8.076, 21.924], [1.274, 7.239, 17.919], [6.968, 10.497, 14.451], [1.147, 8.261, 19.677], [1.378, 2.26, 15.298], [8.215, 10.729, 19.618], [10.064, 10.736, 23.029], [5.054, 1.325, 17.561], [2.126, 0.4, 17.124], [3.514, 2.918, 17.656], [3.066, 6.959, 21.641], [6.566, 10.739, 23.028], [10.066, 9.488, 21.442], [9.914, 8.091, 17.884], [6.608, 4.263, 19.318], [8.309, 8.237, 19.857], [1.313, 2.826, 21.932], [8.316, 2.828, 21.93], [3.063, 10.735, 23.027], [8.319, 4.193, 23.407], [9.617, 1.378, 14.746], [0.431, 5.4, 17.888], [3.063, 5.488, 23.032], [6.568, 1.71, 21.638], [0.78, 9.684, 15.386], [4.816, 6.635, 23.458], [8.317, 9.442, 23.399], [4.658, 7.32, 17.915], [3.063, 9.487, 21.441], [5.663, 5.61, 18.256], [6.794, 8.198, 17.807], [8.652, 8.651, 15.619], [0.594, 0.718, 16.373], [5.619, 7.148, 15.903], [3.62, 7.541, 12.007], [7.444, 1.631, 14.049], [0.764, 4.787, 12.086], [1.276, 10.286, 12.529], [3.461, 3.289, 13.42], [9.342, 10.375, 11.489], [4.088, 1.186, 15.668], [2.551, 5.184, 11.619], [6.235, 5.474, 15.498], [8.294, 6.972, 18.153], [2.498, 4.908, 15.427], [0.681, 5.427, 15.475], [3.162, 5.374, 13.648], [1.899, 1.498, 12.233], [2.858, 8.041, 16.908], [7.93, 5.246, 16.53]]}, "run_times": ["melt and quench of 2 cells with the learned potential PET-MAD, 64 runs (164 atoms): 3,174 to 5,339 s each on 4 vCPUs (AMD EPYC, Intel Xeon).", "r²SCAN relaxation, 128 runs (164 atoms): 105 to 850 s each on 16 vCPUs (AMD EPYC, Intel Xeon).", "HSE06 single point, 4 runs (164 atoms): 424 to 1,184 s each on 16 vCPUs (AMD EPYC, Intel Xeon)."]}